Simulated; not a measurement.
{"formula": "Zn2SiO5", "space_group": "Imm2", "property": "lattice thermal conductivity", "of": {"temperature_K": 600}, "method": {"name": "the phonons' Boltzmann equation with three-phonon, four-phonon and isotope scattering, and wave-like tunnelling between branches, on forces from r²SCAN", "program": "The DFT code, phono3py 4.13 and FourPhonon 1.3, with our own scripts for the force constants", "known_error": "In our test of r²SCAN near 300 K on 7 crystals with such strongly damped phonons, it was typically a factor of 1.4 from the measured value, and mostly too low."}, "notes": ["The crystal is taken as perfectly ordered, and any mixing of its elements on one kind of site, as in a solid solution, would usually lower the conductivity, and greatly if their masses differ widely.", "The conductivity is a mean over directions, for the perfect lattice as it is at 0 K, whether or not that survives to this temperature.", "The force constants were fitted to the forces in 86 randomly displaced supercells, with Born charges found by perturbation theory with r²SCAN.", "The strongest bonds set the cubic forces' share, which says little of a loosely held atom.", "The carriers' medians are weighted by the heat that each mode carries, and that of the free path needn't be the product of the other two. These medians follow whichever modes still carry the heat, so more scattering can raise them.", "Branches are counted from the lowest at each wavevector.", "The phonons' mesh has 450 wavevectors, and a listed mode's share of the heat is that of all its equivalent wavevectors together. The modes nearest Γ also stand for the longer waves that the mesh misses, so their shares, and those of the lowest frequencies, depend on the mesh. The four-phonon rates are sampled at random, so the lifetime and share of a mode that is scattered mostly that way can be far off.", "Tunnelling between branches is in the conductivity, and is left out of the shares of the heat and of the medians.", "An element's sites are numbered in the order in which the structure lists them.", "Wavevectors q are in the reciprocal axes of the conventional cell. After ≡ comes the shortest equivalent one.", "The remaining notes are on the crystal's structure and ground state.", "The gap in r²SCAN is typically 20 to 30% too narrow, by our tests."], "caution": "Some of these results are doubtful; see the notes after them.", "structure": {"cell": {"a": 7.685, "b": 11.145, "c": 5.067}, "sites": [["Zn", "8e", 0.2239, 0.1546, 0], ["Si", "4d", 0, 0.1375, 0.4896], ["O", "2a", 0, 0, 0.379], ["O", "2b", 0, 0.5, 0.3185], ["O", "4c", 0.3478, 0, 0.9862], ["O", "4d", 0, 0.1441, 0.8091], ["O", "8e", 0.1731, 0.1994, 0.3671]], "relaxed_in": "r²SCAN", "starting_structure": "a calculated one from the Alexandria database"}, "values": {"conductivity_W_per_m_K": 1.9, "conductivity_by_axis_W_per_m_K": {"a": 1.8, "b": 2.0, "c": 1.9}, "isotopically_pure_conductivity_W_per_m_K": 1.9, "conductivity_in_100_nm_grains_W_per_m_K": 1.5, "conductivity_by_axis_within_one_100_nm_grain_W_per_m_K": {"a": 1.5, "b": 1.7, "c": 1.5}, "frequency_below_which_heat_is_carried_in_100_nm_grains_cm-1": {"50%": 52, "90%": 150}, "percent_of_heat_by_the_lowest_three_branches_in_100_nm_grains": 77, "lattice_thermal_diffusivity_mm2_per_s": 0.7, "isochoric_heat_capacity_MJ_per_m3_K": 2.72, "heat_carriers": {"median_free_path_nm": 25, "median_speed_km_per_s": 2.8, "median_lifetime_ps": 6.3, "percent_of_heat_capacity_that_carries_half_the_heat": 0.33}, "frequency_below_which_heat_is_carried_cm-1": {"50%": 43, "90%": 115}, "percent_of_heat_by_frequency_cm-1": {"0 to 20": 9, "20 to 40": 32, "40 to 60": 28, "60 to 80": 12, "80 to 100": 7, "100 to 120": 3, "120 to 140": 2, "140 to 160": 1, "160 to 180": 1, "180 to 200": 1, "over 200": 5}, "percent_of_heat_by_branch": {"1": 33, "2": 35, "3": 14, "4": 3, "5": 3, "6": 1, "7 to 48": 10}, "modes_that_carry_the_most_heat": [{"branch": 2, "at": "q = (0, 1/5, 1/9)", "equivalent_wavevectors": 4, "frequency_cm-1": 34, "speed_km_per_s": 3.5, "lifetime_ps": 21, "percent_of_heat": 4.7}, {"branch": 1, "at": "q = (1/5, 0, 0)", "equivalent_wavevectors": 2, "frequency_cm-1": 28, "speed_km_per_s": 3.1, "lifetime_ps": 34, "percent_of_heat": 4.5}, {"branch": 2, "at": "q = (0, 1/5, 0)", "equivalent_wavevectors": 2, "frequency_cm-1": 18, "speed_km_per_s": 3.0, "lifetime_ps": 59, "percent_of_heat": 4.2}, {"branch": 2, "at": "q = (0, 0, 1/9)", "equivalent_wavevectors": 2, "frequency_cm-1": 23, "speed_km_per_s": 3.0, "lifetime_ps": 41, "percent_of_heat": 4.1}, {"branch": 1, "at": "q = (1/5, 0, 1/9)", "equivalent_wavevectors": 4, "frequency_cm-1": 31, "speed_km_per_s": 2.8, "lifetime_ps": 20, "percent_of_heat": 3.4}, {"branch": 2, "at": "q = (1/5, 1/5, 1/9)", "equivalent_wavevectors": 8, "frequency_cm-1": 42, "speed_km_per_s": 3.1, "lifetime_ps": 10, "percent_of_heat": 3.4}, {"branch": 1, "at": "q = (0, 1/5, 0)", "equivalent_wavevectors": 2, "frequency_cm-1": 12, "speed_km_per_s": 2.1, "lifetime_ps": 81, "percent_of_heat": 3.0}, {"branch": 1, "at": "q = (1/5, 1/5, 1/9)", "equivalent_wavevectors": 8, "frequency_cm-1": 34, "speed_km_per_s": 2.6, "lifetime_ps": 12, "percent_of_heat": 2.9}], "heat_capacity_weighted_anharmonic_linewidth_percent_of_frequency": 8.0, "that_linewidth_without_four_phonon_scattering_percent": 4.0, "cubic_forces_at_classical_thermal_displacements_percent_of_harmonic": 22, "four_phonon_percent_of_heat_carrying_phonons_scattering": 41, "tunnelling_percent_of_conductivity": 27}, "ground_state": {"method": "r²SCAN", "program": "dft", "energy_above_hull_meV_per_atom": 116, "magnetic_order": "none"}, "notes_on_the_results": {"notes": ["The conductivity would be 67% higher without four-phonon scattering, and unchanged in the relaxation-time approximation.", "Our own correction for the longest sound waves, which phono3py's mesh samples poorly, gives 14% of the conductivity.", "The grains' walls are taken to scatter every phonon. The conductivity in grains includes 0.51 W/(m K) of tunnelling, which was calculated again with the walls' scattering added to the modes' widths. The values by axis within one grain include tunnelling.", "Tunnelling isn't calculated again for the mean values without four-phonon scattering and with one isotope of each element, but is held at 0.51 W/(m K).", "By the fitted force constants, the lowest optical mode at Γ is 99 cm⁻¹, with 51% of its kinetic energy on O (30% on O3) and 46% on Zn; and the lowest mode of the waves that double the cell, at the zone-boundary point q = (0, 0, 1) ≡ (0, 1, 0), is 53 cm⁻¹, moving the atoms mostly along c, with 68% of its kinetic energy on Zn and 23% on O (15% on O5). A mode can be low because its atoms are heavy, so these shares needn't show which atom is held most loosely.", "At 600 K its phonons are strongly damped. Heat then also shifts their frequencies, which is left out, and can change the value by a third or more.", "A separate calculation of its harmonic spectrum, by frozen waves, found no imaginary mode at its own wavevectors."]}, "run_times": {"this_property": ["Drawing of randomly displaced supercells: 1 s on 4 vCPUs (AMD EPYC).", "r²SCAN single point, 56 runs: from 7 s (48 atoms, 12 k-points) to 16 s (80 atoms, 4 k-points) on 16 vCPUs (AMD EPYC), summing to 9.1 min.", "r²SCAN single point, 34 runs: from 8 s (64 atoms, 4 k-points) to 23 s (48 atoms, 2×2×2 k-mesh) on 4 vCPUs (AMD EPYC), summing to 10 min.", "r²SCAN DFPT permittivity and Born charges with their ground state (16 atoms, 72 k-points, further k-points of its own for the field's response): 14 s on 16 vCPUs (AMD EPYC).", "phono3py and FourPhonon, phonon Boltzmann transport with three-phonon scattering and randomly sampled four-phonon processes, after a fit of force constants to given forces (16 atoms, 450 three-phonon q-points): 5.6 min on 16 vCPUs (AMD EPYC).", "Together these used 4.7 vCPU-hours."]}}